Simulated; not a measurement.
{"formula": "Cs2IrCl6", "space_group": "Fm-3m", "property": "magnetic ground state among collinear orders", "method": {"name": "r²SCAN+rVV10", "program": "The DFT code, and the DFT code for spin–orbit coupling, in r²SCAN's locally collinear form", "known_error": "On insulators without a U in our tests, it told rightly whether a magnet has a net moment or is an antiferromagnet in 124 of 135, missed measured ordered moments by 0.4 μB on average, and gave an order to 9 of 22 that really have none. Its competing phases and elements may have used one too. Put on one zero, their energies agreed within 0.13 meV per atom in nine of ten, but about one magnetic run in fifty ended in another state."}, "notes": ["The moments are spins alone, and a site's is that within a sphere whose radius is about 0.4 of its atom's shortest bond. That holds only a third to three quarters of a 4d or 5d ion's spin.", "The values with spin–orbit coupling rest on a further run, with no atom moved and the spins started along c. All the others leave it out.", "The ground state's two gaps alone don't show whether spin–orbit coupling has inverted the bands.", "Without a U, the gap in r²SCAN+rVV10 of a compound with moments on an open d shell can be several times too narrow.", "The magnetic orders were compared without spin–orbit coupling, which is strong on Ir, and can change which is lowest."], "caution": "Some of these results are doubtful; see the notes after them.", "structure": {"cell": {"a": 10.111}, "sites": [["Cs", "8c", 0.25, 0.25, 0.25], ["Ir", "4a", 0, 0, 0], ["Cl", "24e", 0.231, 0, 0]], "relaxed_in": "r²SCAN+rVV10", "starting_structure": "a calculated one from the Materials Project"}, "values": {"magnetic_order": "ferromagnetic", "kind_of_order_is_decided_in_this_method": false, "net_moment_μB_per_formula_unit": 1.0, "magnetisation_T": 0.045, "site_moments_μB": {"Ir": 0.56, "Cl": 0.04}, "with_spin_orbit": {"sizes_of_spin_moments_μB": {"Ir": 0.14}, "net_spin_moment_μB_per_formula_unit": 0.25}, "without_it_on_the_same_k_points": {"sizes_of_spin_moments_μB": {"Ir": 0.56}, "net_spin_moment_μB_per_formula_unit": 1.0}, "list_of_orders_from_another_structure_or_filling": [{"order": "parallel spins", "energy_meV_per_magnetic_atom": 0}, {"order": "spins opposed in 1/3 of the Ir–Ir pairs at 7.14 Å", "energy_meV_per_magnetic_atom": 0.8}, {"order": "spins opposed in 2/3 of the Ir–Ir pairs at 7.14 Å", "energy_meV_per_magnetic_atom": 2.3}, {"order": "spins opposed in all of the Ir–Ir pairs at 7.14 Å", "energy_meV_per_magnetic_atom": 3.2}]}, "ground_state": {"method": "r²SCAN+rVV10", "program": "The DFT code, and the DFT code for spin–orbit coupling, in r²SCAN's locally collinear form", "energy_above_hull_meV_per_atom": 0}, "notes_on_the_results": {"notes": ["Opposed spins lay about as low or lower in the rougher runs, and that order may not have been relaxed in the structure by which parallel spins then gained, so the kind of order isn't decided.", "By their coarse meshes of k-points, the list's energies can be several meV off.", "The runs in the list of orders had another structure, spin state or filling of the orbitals than the ground state, so their energies don't measure the coupling of its spins.", "This is the lowest state found from 12 collinear starts. The list's distances and energies, per Ir, are from rougher runs with fewer k-points, on one structure close to the final one. With the two compared states relaxed and with the full k-points, the best other state lies 4.5 meV per Ir higher.", "Parallel spins gain 42 meV per Ir on leaving the crystal's symmetry, under which the electrons share a degenerate level's orbitals equally. That comes from filling some of those orbitals rather than others, together with the distortion, and mostly from the filling if the atoms hardly move.", "A distortion to a lower symmetry strains the crystal by up to 0.3%, which is averaged out in the structure that is given.", "The two runs' gaps are 0.36 eV with the coupling and 0.14 eV without it. The gap with the coupling is given as it stands, so its difference from the ground state's own gap includes the change of PAW data.", "With spin–orbit coupling, Ir's spin density can point many ways within each atom, and r²SCAN has no unique form for that. The run with it takes the locally collinear form, which follows the spin's direction at each point. The gap and Ir's spin can depend strongly on that choice, and on the code. The projected form, which is the DFT code's default and takes only the spin along one axis, tends to give narrower gaps, and the multicollinear form wider ones. None is known to be the most accurate.", "The integral of the spin density's size, whatever its direction, is 1.10 μB per formula unit with the coupling and 1.11 without it."]}}